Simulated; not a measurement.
{"formula": "CaAlGe", "space_group": "Pnma", "property": "orbital make-up of the electronic states", "method": {"name": "r²SCAN, with Löwdin's projections of the states", "program": "our DFT code", "known_error": "In our tests on 61 crystals, our DFT code and VASP agreed within 0.05 eV on a centre and 1 point on a share nine times in ten, but another choice of orbitals often changes a share by 10 to 60% of itself, and typically moves a centre by 0.1 eV, or by 0.3 for an early metal's d and 0.7 for a metal's p."}, "notes": ["Our DFT code projects the states on free atoms' orbitals, made orthogonal by Löwdin's method, and our own script averages over energy, so counts and shares are approximate.", "A shell's centre is the mean energy of the middle 80% of its filled states, over all its element's atoms, and its marks are the means around their 10% and 90% points. Its count includes its share of the bonds, so a formally empty shell has one too.", "Energies are from the Fermi level, and states are counted down to −17 eV. A shell may have gaps between its marks, so its centre is a mean and needn't be a level. Weight in a distant band can pull a mark far out, and the centre too.", "Densities of states are of both spins, and are converged to about 5%, except beside narrow peaks and in dips. Those at the Fermi level are averaged over about 0.1 eV, so beside a steep edge they take in its tail.", "The rest of the states lies in shells that aren't named, such as most elements' outer s, or in no orbital, as between the atoms. Most metals' empty p shells aren't projected on, so their neighbours' counts and shares take in part of that weight.", "The empty d shell of Ca is projected on for the shares, and not for the counts.", "The d shell of Ca is wide enough to take in part of the neighbours' states, so its weight at the Fermi level can be too high."], "caution": "The crystal's structure or ground state is in some doubt; see the notes after the results.", "values": {"filled_shells": {"Al 3p": {"electrons_per_atom": 2.2, "centre_eV": -4.14, "lower_mark_eV": -9.8, "upper_mark_eV": -0.9}, "Ge 4s": {"electrons_per_atom": 1.5, "centre_eV": -8.9, "lower_mark_eV": -10.8, "upper_mark_eV": -3.6}, "Ge 4p": {"electrons_per_atom": 3.5, "centre_eV": -3.28, "lower_mark_eV": -6.0, "upper_mark_eV": -1.4}}, "states_at_the_fermi_level_per_eV_per_atom": 0.31, "mean_states_per_eV_per_atom_in_ranges_from_the_fermi_level": {"−1.5 to 0 eV": 0.26, "−0.3 to 0 eV": 0.28, "0 to 0.3 eV": 0.38, "0 to 1.5 eV": 0.52}, "shares_at_the_fermi_level_percent": {"Ca 3d": 34, "Al 3p": 25, "Ge 4p": 16, "Ge 4s": 6, "the rest": 19}, "states_at_the_fermi_level_per_eV_per_atom_of_its_element": {"Ca 3d": 0.32, "Al 3p": 0.23, "Ge 4s": 0.053, "Ge 4p": 0.15}}, "structure": {"cell": {"a": 7.09, "b": 4.131, "c": 8.9}, "sites": [["Ca", "4c", 0.0228, 0.25, 0.1814], ["Al", "4c", 0.1404, 0.25, 0.5613], ["Ge", "4c", 0.2757, 0.25, 0.8992]], "relaxed_in": "r²SCAN", "starting_structure": "a calculated one from the Alexandria database"}, "ground_state": {"method": "r²SCAN", "program": "our DFT code", "energy_above_hull_meV_per_atom": 60, "magnetic_order": "none"}, "notes_on_the_results": {"notes": ["Within 1.5 eV of the Fermi level the density of states, per eV and atom and averaged over about 0.1 eV, is highest (0.69) at +1.00 eV. Within 1.5 eV of the Fermi level it is lowest (0.21) at −0.55 eV.", "The remaining notes are on the crystal's structure and ground state.", "Another structure of this formula, one built by analogy with a form of CaGaGe, in space group P6_3/mmc, lies 42 meV per atom below the crystal."]}, "run_times": {"this_property": ["Our DFT code, r²SCAN single point with density of states, 2 runs (12 atoms, 180 k-points, 1,280-point k-mesh for the density of states): 25 to 32 s each on 16 vCPUs (AMD EPYC).", "Of these, the runs added for the analysis of the shells (methods run: r²SCAN) used 8.5 vCPU-minutes.", "Of these, the runs added for the analysis of the Fermi level (methods run: r²SCAN) used 6.7 vCPU-minutes.", "A calculation may also rest on runs that weren't added for it."]}}